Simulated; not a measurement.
{"formula": "AgHgBr3", "space_group": "Cmc2_1", "property": "refractive index and optical absorption", "method": {"name": "r²SCAN+rVV10 by independent particles, moved to HSE06's gap, without excitons, local fields, phonons or spin–orbit coupling", "program": "dft", "known_error": "In our tests on 54 crystals with direct gaps over 1.2 eV, it missed the refractive index measured below the gap by 3% on average, while Abbe numbers were about a quarter too high, and absorption near the edge was often only half the measured."}, "notes": ["Local fields would lower the index and the absorption most for light polarised perpendicular to its layers. In our tests on four layered semiconductors, that index less the one within the layers was 0.2 to 0.6 too high, so a large birefringence may be half the real one, and a small one many times too small or of the wrong sign. If p, d or f levels of Hg form a band edge, spin–orbit coupling mixes them, which can brighten a weak or forbidden transition, though not one that parity forbids, and can shrink the spread between polarisations.", "The onsets share the error of HSE06's gap. In our tests on 80 compounds of Cu or Ag, HSE06 missed the measured gap by 0.35 eV on average, and was usually too narrow.", "The remaining notes are on the crystal's structure and ground state.", "r²SCAN+rVV10 puts Cu's and Ag's filled d levels too high, so such a compound's gap is typically 1 to 2 eV too narrow, and can close."], "caution": "Some of these results are doubtful; see the notes after them.", "structure": {"cell": {"a": 4.252, "b": 19.818, "c": 6.909}, "sites": [["Ag", "4a", 0, 0.1624, 0], ["Hg", "4a", 0, 0.3701, -0.0358], ["Br", "4a", 0, 0.0647, 0.2932], ["Br", "4a", 0, 0.2665, 0.7268], ["Br", "4a", 0, 0.4056, 0.3169]], "relaxed_in": "r²SCAN+rVV10", "starting_structure": "a calculated one from the Alexandria database"}, "values": {"refractive_index_at_long_wavelengths": 2.12, "electronic_permittivity": 4.48, "refractive_index_at_589_nm": 2.23, "refractive_index_at_589_nm_by_polarisation": {"along a": 2.19, "along b": 2.19, "along c": 2.32}, "birefringence_at_long_wavelengths": 0.123, "birefringence_at_589_nm": 0.126, "abbe_number": null, "onset_of_direct_absorption_at_1_per_μm_eV": 2.6, "onset_above_band_gap_eV": 0.59, "onset_of_direct_absorption_at_10_per_μm_eV": 3.45, "direct_absorption_at_589_nm_per_μm": 0.064, "efficiency_of_an_ideal_solar_cell_0.5_μm_thick_by_direct_absorption_percent": 10.0}, "ground_state": {"method": "r²SCAN+rVV10", "program": "dft", "energy_above_hull_meV_per_atom": 31, "magnetic_order": "none"}, "notes_on_the_results": {"notes": ["Every transition is moved up by 0.89 eV, which makes the least direct gap 2.01 eV, as in HSE06. That is also its band gap.", "The transition across r²SCAN+rVV10's least direct gap, at Γ, is forbidden or nearly so: its Kane energy 2|p|²/m is under 0.01 eV. The first transition at that point whose mean Kane energy is 1 eV or more lies 1.25 eV higher.", "Direct absorption that is under 1 per μm, but can still matter in a thick piece, begins at the least direct gap of 2.01 eV.", "Some polarisation reaches 1 per μm at 2.40 eV, and at 2.79 eV all of them do, a spread of 0.39 eV. By axis, it is first reached at 2.40 eV along a, 2.67 eV along b and 2.79 eV along c.", "Up to 9 eV, the mean ε₂, smoothed by 0.1 eV, has peaks of 4.1 at 5.2 eV, 3.8 at 6.3 eV and 5.2 at 7.9 eV.", "Light of 589 nm lies above the direct gap, so the index there is the real part of a complex one, which we haven't tested and which can change fast with the wavelength. The mean index rises by 0.1109 from 656 to 486 nm, for an Abbe number of 11.1, which doesn't count, since the crystal absorbs at or near those wavelengths.", "Sunlight (AM1.5G) offers 14.3 mA/cm² above the band gap of 2.01 eV, of which a film 500 nm thick on a mirror, with no reflection at its front, absorbs 6.4. With only the radiative loss of a perfect absorber with that gap, a film's efficiency would be 10.0%.", "The remaining notes are on the crystal's structure and ground state.", "The crystal's relaxation moved far from the starting structure."]}, "run_times": {"this_property": ["HSE06 single point with band energies (10 atoms, 80 k-points, bands at 1 k-point): 55 s on 16 vCPUs (Intel Xeon).", "r²SCAN+rVV10 single point with independent-particle optics (10 atoms, 60 k-points, 30-point k-mesh for the optics, 112 bands, k·p interpolation between the k-points): 80 s on 4 vCPUs (Intel Xeon).", "r²SCAN+rVV10 single point with independent-particle optics (10 atoms, 60 k-points, 1 k-point for the optics, 17 empty bands): 52 s on 4 vCPUs (Intel Xeon).", "Together these used 23 vCPU-minutes."]}}